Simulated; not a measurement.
{"formula": "LaAu2GaAl", "space_group": "P4/nmm", "property": "plasma frequency and Fermi velocity", "method": {"name": "r²SCAN", "program": "The DFT code and BoltzTraP2 26.3.1", "known_error": "In our tests on 28 metals, its plasma frequencies missed the measured ones by 13% in the median and were mostly too high, most of all in the magnets Fe and FeSn, at 1.7 and 2.6 times the measured."}, "notes": ["BoltzTraP2 interpolated the bands from 4389 irreducible k-points. The sums over the Fermi surface are at 300 K, without spin–orbit coupling. The plasma frequency is Drude's, unscreened. All electrons are taken to have one mean free path λ, which isn't calculated. Correlations that make electrons heavier are left out."], "structure": {"origin_choice": 2, "cell": {"a": 4.479, "c": 10.379}, "sites": [["La", "2c", 0.25, 0.25, 0.2552], ["Au", "2a", 0.75, 0.25, 0], ["Au", "2c", 0.25, 0.25, 0.6321], ["Ga", "2b", 0.75, 0.25, 0.5], ["Al", "2c", 0.25, 0.25, 0.8744]], "relaxed_in": "r²SCAN", "starting_structure": "a calculated one from the Open Quantum Materials Database"}, "values": {"plasma_frequency_eV": 4.87, "rms_fermi_velocity_1e5_m_per_s": 5.83, "resistivity_times_mean_free_path_1e-16_ohm_m2": 12.9, "lowest_plasma_frequency_eV": 3.19, "highest_plasma_frequency_eV": 5.53, "resistivity_times_mean_free_path_along_best_axis_1e-16_ohm_m2": 10.4, "resistivity_times_mean_free_path_along_worst_axis_1e-16_ohm_m2": 24.8}, "ground_state": {"method": "r²SCAN", "program": "dft", "energy_above_hull_meV_per_atom": 10, "magnetic_order": "none"}, "notes_on_the_results": {"notes": ["The plasma frequency is 5.53 eV in the ab plane and 3.19 along c, with a root mean square of 4.87. On their own k-mesh, these sums have 0.56 states per eV and atom at the Fermi level.", "The resistivity times λ is 10.4 × 10⁻¹⁶ Ω m² in the ab plane and 24.8 along c, with a harmonic mean of 12.9.", "The remaining notes are on the crystal's structure and ground state.", "The crystal lies 10 meV per atom above another structure of this formula, one from OQMD in space group P4/nmm too but with its atoms arranged differently."]}, "run_times": {"this_property": ["r²SCAN single point with band energies (10 atoms, 216 k-points, bands at 50 k-points): 16 s on 4 vCPUs (AMD EPYC).", "r²SCAN single point with band energies, 14 runs (10 atoms, 216 k-points): from 11 s (bands at 105 k-points) to 31 s (bands at 1,097 k-points) on 16 vCPUs, summing to 5.0 min.", "BoltzTraP2, band interpolation and Boltzmann transport, 5 runs (10 atoms): from 6 s (6 bands, 50 irreducible k-points) to 20 s (7 bands, 1,650 irreducible k-points) on 4 vCPUs (AMD EPYC), summing to 50 s.", "BoltzTraP2, band interpolation and Boltzmann transport (10 atoms, 7 bands, 4,389 irreducible k-points): 81 s on 32 vCPUs (AMD EPYC).", "Together these used 2.1 vCPU-hours."]}}